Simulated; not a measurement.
{"formula": "EuIn2As2", "space_group": "P6_3/mmc", "property": "sound speeds, the Debye temperature, and rough estimates of the thermal conductivity", "method": {"name": "Christoffel's equation for sound, starting from the crystal as relaxed in r²SCAN+D4", "program": "dft", "run_in": "r²SCAN+D4", "by_quantity": ["Debye temperature, longitudinal speed of sound, transverse speed of sound: r²SCAN+D4, from the elastic constants"], "in_general": "The elastic constants, from strained cells in the ground state's own method, give the speeds and the Debye temperature. Cahill's model gives the conductivity of a glass, and Slack's formula a rough one for the crystal, with no scattering calculated and the anharmonicity guessed from Poisson's ratio. In our test on 51 measured crystals, with r²SCAN's elastic constants, Slack's was typically off by a factor of 2.6, either way. The ground state's own program gives the stresses. Our own scripts fit the elastic constants to them, and apply the published formulas."}, "caution": "Some of these results are doubtful; see the notes after them.", "structure": {"cell": {"a": 4.222, "c": 17.812}, "sites": [["Eu", "2a", 0, 0, 0], ["In", "4f", "1/3", "2/3", 0.1718], ["As", "4f", "1/3", "2/3", 0.6055]], "relaxed_in": "r²SCAN+D4", "starting_structure": "a measured one from the Crystallography Open Database"}, "values": {"longitudinal_sound_speed_of_a_polycrystal_in_km/s": 3.86, "shear_sound_speed_of_a_polycrystal_in_km/s": 2.24, "Debye_mean_of_the_sound_speeds_in_km/s": 2.48, "highest_sound_speed_in_any_direction_in_km/s": 3.93, "lowest_sound_speed_in_any_direction_in_km/s": 2.19, "acoustic_impedance_of_a_polycrystal_in_MRayl": 24.8, "Debye_temperature_from_the_elastic_constants_in_K": 245, "least_lattice_thermal_conductivity_at_300_K_by_Cahill's_model_in_W/(m_K)": 0.49, "lattice_thermal_conductivity_at_300_K_by_Slack's_formula_in_W/(m_K)": null}, "notes_on_the_results": {"notes": ["Sound, from the elastic constants by the DFT code's r²SCAN+D4: in a polycrystal 3.86 km/s lengthwise and 2.24 in shear, from a bulk modulus of 53.0 GPa, a shear modulus of 32.1 GPa and a density of 6.42 g/cm³. Its acoustic impedance is 24.8 MRayl.", "The three waves' speeds in km/s are 3.93, 2.32 and 2.19 along a; 3.75, 2.19 and 2.19 along c. Over all directions they range from 2.19 to 3.93.", "Debye temperature: 245 K, from a mean speed of 2.48 km/s, which is over the single crystal's directions and weights the slowest waves most.", "Cahill's model gives 0.49 W/(m K) at 300 K for the conductivity that its lattice would have as a glass, which is roughly the least that it could have.", "In r²SCAN+D4 it is a metal, whose electrons carry and scatter heat, so Slack's estimate is left out.", "A strain moves atoms by up to 0.08 Å, so a constant may depend on the strain's size.", "A scan of these strained cells with the program dftd4 found no sharp step in D4."]}, "run_times": {"this_calculation": ["r²SCAN+D4 relaxation in a fixed cell for the elastic constants, 5 runs (10 atoms, 1,024 k-points, spin-polarised): from 89 s (3 steps) to 33 min (4 steps) on 16 vCPUs, summing to 52 min.", "r²SCAN+D4 single point for the elastic constants (10 atoms, 1,024 k-points, spin-polarised): 3.2 min on 16 vCPUs (Intel Xeon).", "dftd4, D4 dispersion coefficients under strain (10 atoms): 1 s on 4 vCPUs (Intel Xeon).", "Together these used 15 vCPU-hours."]}}